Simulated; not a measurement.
{"formula": "GaZrMoO6", "space_group": "P4_2nm", "property": "relaxed structure and formation energy", "method": {"name": "r²SCAN+U (U = 2.7 eV on Mo)", "program": "dft", "known_error": "On oxides and halides with a U in our tests, it missed measured formation enthalpies by 0.03 eV per atom and volumes by 1% on average. Its competing phases and elements may have used any of our builds. Put on one zero, their energies agreed within 0.13 meV per atom in nine of ten, but about one magnetic run in fifty ended in another state."}, "notes": ["A learned potential took the relaxation's first steps, and DFT finished it. No distortion of lower symmetry was looked for, except any that an order of spins or orbitals brings, so the crystal may be unstable against one.", "The hull is built from a list of measured and predicted phases of these elements, in the same method. Most of those were relaxed by a learned potential and then loosely by DFT, which in a few left the potential's cell as it was.", "The energies of the metals with a U, and of O₂, F₂ and Cl₂, each have a shift that is fitted to measured formation enthalpies.", "A label such as O1 counts that element's sites, in the structure's order.", "Our list of phases has no other structure of this formula, so none was compared.", "The gap in r²SCAN+U may be too narrow, but a U on Mo or W can also open a gap in a crystal that is really a metal.", "r²SCAN+U can choose the wrong magnetic order, or give one to a crystal that really has none.", "A U can give moments to a compound with one d electron that really has none, as it does the metal SrVO₃, and VO₂, whose ions really pair."], "caution": "Some of these results are doubtful; see the notes after them.", "structure": {"cell": {"a": 4.663, "c": 9.373}, "sites": [["Ga", "2a", 0, 0, 0], ["Zr", "2a", 0, 0, 0.3385], ["Mo", "2a", 0, 0, 0.6686], ["O", "4c", 0.1868, 0.1868, 0.833], ["O", "4c", 0.2026, 0.2026, 0.5049], ["O", "4c", 0.2088, 0.2088, 0.1598]], "relaxed_in": "r²SCAN+U (U = 2.7 eV on Mo)", "before_relaxation": {"source": "a calculated one from the Alexandria database", "space_group": "P4_2nm", "cell": {"a": 4.738, "c": 9.486}, "sites": [["Ga", "2a", 0, 0, 0], ["Zr", "2a", 0, 0, 0.338], ["Mo", "2a", 0, 0, 0.6683], ["O", "4c", 0.1871, 0.1871, 0.8332], ["O", "4c", 0.2018, 0.2018, 0.505], ["O", "4c", 0.2072, 0.2072, 0.1608]]}}, "values": {"formation_energy_eV_per_atom": -2.59, "energy_above_hull_meV_per_atom": 61, "band_gap_eV": 1.99, "gap_is_direct": false, "least_direct_gap_eV": 2.01, "density_g_per_cm3": 5.75, "volume_Å3_per_atom": 11.32, "magnetic_order": "antiferromagnetic", "kind_of_order_is_decided_in_this_method": true, "net_moment_μB_per_formula_unit": 0.0, "dimensions_of_bonding": 3, "is_polar": true, "nearest_neighbours_Å": {"Mo–O": 1.92, "Ga–O": 1.96, "Zr–O": 2.05}, "neighbours": {"Ga": "6 O (2 at 1.96, 2 at 1.99 and 2 at 2.03 Å) [GaO₆ octahedron, angles 76 to 99°]", "Zr": "6 O (2 at 2.05, 2 at 2.07 and 2 at 2.17 Å) [ZrO₆ octahedron, angles 79 to 100°]", "Mo": "6 O (2 at 1.92, 2 at 1.97 and 2 at 2.03 Å) [MoO₆ octahedron, angles 77 to 100°]", "O1": "1 Mo at 1.97 Å, 1 Ga at 1.99 Å and 1 Zr at 2.07 Å", "O2": "1 Ga at 1.96 Å, 1 Mo at 2.03 Å and 1 Zr at 2.05 Å", "O3": "1 Mo at 1.92 Å, 1 Ga at 2.03 Å and 1 Zr at 2.17 Å"}, "shortest_distances_of_other_pairs_Å": {"Zr–Mo": 3.09, "Ga–Mo": 3.11, "Ga–Zr": 3.17}, "lowest_mixture_of_other_formulas": [{"formula": "ZrMo2O8", "space_group": "C2/c", "share_of_atoms": 0.306, "formation_energy_eV_per_atom": -2.438, "structure_is_from": "the Materials Project"}, {"formula": "Ga2O3", "space_group": "C2/m", "share_of_atoms": 0.278, "formation_energy_eV_per_atom": -2.176, "structure_is_from": "the Materials Project"}, {"formula": "ZrO2", "space_group": "P2_1/c", "share_of_atoms": 0.25, "formation_energy_eV_per_atom": -3.841, "structure_is_from": "the Materials Project"}, {"formula": "MoO2", "space_group": "P4_2/mnm", "share_of_atoms": 0.167, "formation_energy_eV_per_atom": -2.052, "structure_is_from": "the Materials Project"}], "energy_above_that_mixture_meV_per_atom": 61}, "notes_on_the_results": {"notes": ["Through its 6 O, Ga shares edges with 1 Zr and 1 Mo, and corners with 4 Zr and 4 Mo. Through its 6 O, Zr shares edges with 1 Ga and 1 Mo, and corners with 4 Ga and 4 Mo. Through its 6 O, Mo shares edges with 1 Ga and 1 Zr, and corners with 4 Ga and 4 Zr.", "The formation energy is relative to α-Ga, ω-Zr (not its usual form), Mo's fitted energy and O₂'s fitted energy.", "Occupations of the d shells' natural orbitals, out of 1 for each spin, with U = 2.7 eV on Mo: Mo, majority 0.97, 0.41, 0.38, 0.34, 0.33 and minority 0.38, 0.37, 0.29, 0.28, 0.16.", "The electrons with a U may settle in several states, and this is the lowest that a search found in this cell.", "The band gap is indirect, from R to M. The least direct gap lies at R."]}, "run_times": {"relaxation_and_ground_state": ["The learned potential PET-MAD, first guess at the structure, which DFT may not use (18 atoms): 14 s on 4 vCPUs (AMD EPYC).", "r²SCAN+U single point, 11 runs: from 11 s (18 atoms, 75 k-points, light settings) to 44 s (18 atoms, 192 k-points, spin-polarised) on 4 vCPUs (AMD EPYC), summing to 4.6 min.", "r²SCAN+U single point, 4 runs (spin-polarised): from 16 s to 19 s (both of those: 36 atoms, 32 k-points, light settings) on 16 vCPUs (AMD EPYC), summing to 68 s.", "r²SCAN+U search for the lowest filling of the orbitals, 2 runs (18 atoms, spin-polarised, light settings): 16 s (16 k-points) and 2.1 min (18 k-points) on 4 vCPUs (AMD EPYC).", "r²SCAN+U relaxation (18 atoms, 75 k-points, spin-polarised, 7 steps): 19 s on 16 vCPUs (AMD EPYC).", "r²SCAN+U single point with band energies, 2 runs (18 atoms, 192 k-points, spin-polarised): 24 s (bands at 30 k-points) and 34 s (bands at 87 k-points) on 16 vCPUs (AMD EPYC).", "Together these used 67 vCPU-minutes."]}}